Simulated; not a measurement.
{"pair": "Si–Lu", "atomic_numbers": [14, 71], "series": ["Short-range repulsion between Si and another atom", "Short-range repulsion between Lu and another atom"], "about": "The energy of two neutral atoms as they're pushed together, over that of the separate atoms in the same method. It sets how an ion scatters and slows in plasma etching, sputtering and implantation. Each value is that of the lowest electronic state found with the nuclei at rest. A real collision can be too fast to stay in that state, and can eject electrons, and in a solid the neighbours change the last few eV.", "method": "All-electron calculations in PySCF, spin-unrestricted, with scalar relativity (spin-free X2C), Gaussian nuclei, density fitting and no spin–orbit coupling. The basis is Dyall's uncontracted all-electron triple-zeta one, to which we added even-tempered diffuse functions, and d and f functions in its gaps. It has no counterpoise correction. Of the functionals, r²SCAN is the main one, and only ωB97M-V has a term for dispersion.", "search": "At each distance r²SCAN searched the spins and the numbers of filled σ, π, δ and φ orbitals, in the like double-zeta basis, with real orbitals and the symmetry C2v. It moved one electron at a time, tried the neighbouring distances' configurations and orbitals, and tried opposite spins on the two atoms. The other methods ranked up to twelve of its configurations within 2 eV of its lowest, in that basis. Its own lowest few and each of theirs were then run in the triple-zeta basis, where each method gives its lowest. They all start from r²SCAN's orbitals, so they can miss a state that it puts higher or lacks, as where Hartree–Fock would part the two spins further, or slide into another of the same symmetry. No solution's stability was tested, so one may be a saddle point, and too high. For each free atom, up to eight within 2 eV were run in every method. A d-block atom was also run from every high-spin filling of its s and d orbitals, and of their hybrids. Under about 100 eV, Hartree–Fock then made a like search of its own for the pair, and gives the lower of its two results. MP2 and CCSD(T) weren't run on that search's states.", "correlated_methods": "CCSD(T) is unrestricted MP2 in the triple-zeta basis, plus the difference between CCSD(T) and MP2 in the double-zeta one, without its highest empty orbitals. For the pair it's the lowest over the configurations that are lowest in r²SCAN, ωB97M-V or MP2. A run with an amplitude over 0.6 has broken down, and isn't counted, for the pair or for an atom. CCSD(T) also needs the same Hartree–Fock determinant in both bases. So under 100 eV it isn't given where a jump in the difference between their MP2 correlation energies suggests otherwise, as at about 0.2% of points. MP2 and CCSD(T) correlate the outer 29 of the 85 electrons, and are given only at distances where a gap still lies between those and the rest. In MP2 tests of four heavy pairs that freeze shallow shells, that raised the repulsion by up to 4% at 20 to 110 eV, and by up to 16% at a few eV.", "formulas": "ZBL, Kr–C and Molière aren't calculations of this pair. They're the general screened Coulomb formulas that simulators of sputtering and implantation use, with the last two on Firsov's screening length, as in SDTrimSP's manual (Mutzke et al., report IPP 2019-02).", "numerical_checks": "A sample of 89 pairs was searched again, about twice as widely. Atoms with open d shells are the hardest to search, and there is one such atom in 39 of those pairs, and two in 14. Of the sample's 1845 distances, the second search was over 0.05 eV lower at 5 (at worst by 0.08 eV, for Mg–La at 2.2 Å, or 4% of its energy of 2.11 eV), and the first at 4 (at worst by 0.12 eV, for Br–Zr at 2 Å, or 7.1% of its energy of -1.67 eV). At 24 test geometries of 12 pairs, a much finer grid, exact integrals on the same density, and dropping fewer nearly dependent functions each moved r²SCAN's repulsion by at most 0.004 eV, and at most 0.7%.", "lab_check": "This sort of pair hasn't been checked against measurements, which we have only for pairs of noble gases. Pairs of noble gases missed our check against 26 curves of 14 pairs, which were fitted to the scattering of fast beams between 1954 and 1974, and mostly come from one review (Leonas, Sov. Phys. Usp. 15, 266 (1973)). At the middles of those curves, from 0.4 to 78 eV, r²SCAN's closest approach is off by a mean 5.4% (the mark was 5%, the signed mean is +3.7% and the worst 13%), CCSD(T)'s by 5.4% and the ZBL formula's by 9.7%. In its changes between pairs, of a mean 0.61 Å, r²SCAN is off by 21% (the mark was a third), with the right sign in 219 of the 222 over 0.1 Å.", "free_atoms_in_r²SCAN": {"Si": {"spin": 2, "highest_filled_level_eV": -4.9}, "Lu": {"spin": 1, "highest_filled_level_eV": -2.62}}, "energies_eV": [{"distance_Å": 0.25, "r²SCAN": 9384.5, "LDA": 9371.0, "PBE0": 9381.7, "ωB97M-V": 9385.8, "Hartree–Fock": 9383.9, "ZBL": 10132.4, "Kr–C": 9567.9, "Molière": 9655.6}, {"distance_Å": 0.3, "r²SCAN": 5938.8, "LDA": 5928.5, "PBE0": 5936.5, "ωB97M-V": 5939.8, "Hartree–Fock": 5935.8, "ZBL": 6548.9, "Kr–C": 6191.2, "Molière": 6494.4}, {"distance_Å": 0.35, "r²SCAN": 3951.4, "LDA": 3942.9, "PBE0": 3950.1, "ωB97M-V": 3953.0, "Hartree–Fock": 3950.3, "ZBL": 4419.7, "Kr–C": 4173.9, "Molière": 4569.5}, {"distance_Å": 0.4, "r²SCAN": 2742.0, "LDA": 2734.3, "PBE0": 2741.1, "ωB97M-V": 2743.8, "Hartree–Fock": 2743.1, "ZBL": 3085.1, "Kr–C": 2904.0, "Molière": 3317.6}, {"distance_Å": 0.45, "r²SCAN": 1956.5, "LDA": 1949.4, "PBE0": 1955.9, "ωB97M-V": 1958.3, "Hartree–Fock": 1958.9, "ZBL": 2212.7, "Kr–C": 2072.3, "Molière": 2463.5}, {"distance_Å": 0.5, "r²SCAN": 1416.3, "LDA": 1410.1, "PBE0": 1415.9, "ωB97M-V": 1418.1, "Hartree–Fock": 1419.1, "MP2": 1420.1, "CCSD(T)": 1420.5, "ZBL": 1622.6, "Kr–C": 1510.3, "Molière": 1859.8}, {"distance_Å": 0.6, "r²SCAN": 771.7, "LDA": 766.9, "PBE0": 771.6, "ωB97M-V": 773.2, "Hartree–Fock": 774.4, "MP2": 773.1, "CCSD(T)": 774.1, "ZBL": 919.0, "Kr–C": 843.9, "Molière": 1097.7}, {"distance_Å": 0.7, "r²SCAN": 451.1, "LDA": 447.5, "PBE0": 451.4, "ωB97M-V": 452.5, "Hartree–Fock": 453.9, "MP2": 452.3, "CCSD(T)": 453.2, "ZBL": 548.5, "Kr–C": 496.9, "Molière": 669.0}, {"distance_Å": 0.8, "r²SCAN": 281.1, "LDA": 278.1, "PBE0": 281.6, "ωB97M-V": 282.6, "Hartree–Fock": 284.7, "MP2": 282.3, "CCSD(T)": 283.3, "ZBL": 340.3, "Kr–C": 304.2, "Molière": 416.8}, {"distance_Å": 0.9, "r²SCAN": 180.8, "LDA": 178.1, "PBE0": 181.5, "ωB97M-V": 182.3, "Hartree–Fock": 185.0, "MP2": 182.0, "CCSD(T)": 183.1, "ZBL": 217.6, "Kr–C": 191.8, "Molière": 264.0}, {"distance_Å": 1.0, "r²SCAN": 116.3, "LDA": 114.0, "PBE0": 117.1, "ωB97M-V": 117.6, "Hartree–Fock": 121.7, "MP2": 117.1, "CCSD(T)": 118.4, "ZBL": 142.6, "Kr–C": 123.5, "Molière": 169.3}, {"distance_Å": 1.1, "r²SCAN": 74.58, "LDA": 72.47, "PBE0": 75.24, "ωB97M-V": 75.65, "Hartree–Fock": 79.24, "MP2": 74.99, "CCSD(T)": 76.2, "ZBL": 95.49, "Kr–C": 80.92, "Molière": 109.7}, {"distance_Å": 1.2, "r²SCAN": 47.57, "LDA": 45.81, "PBE0": 48.17, "ωB97M-V": 48.49, "Hartree–Fock": 51.69, "MP2": 47.83, "CCSD(T)": 48.94, "ZBL": 65.14, "Kr–C": 53.69, "Molière": 71.65}, {"distance_Å": 1.3, "r²SCAN": 30.41, "LDA": 28.93, "PBE0": 30.95, "ωB97M-V": 31.2, "Hartree–Fock": 34.06, "MP2": 30.62, "CCSD(T)": 31.6, "ZBL": 45.2, "Kr–C": 35.98, "Molière": 47.13}, {"distance_Å": 1.4, "r²SCAN": 19.44, "LDA": 18.18, "PBE0": 19.93, "ωB97M-V": 20.14, "Hartree–Fock": 22.74, "MP2": 19.64, "CCSD(T)": 20.49, "ZBL": 31.85, "Kr–C": 24.31, "Molière": 31.19}, {"distance_Å": 1.5, "r²SCAN": 12.31, "LDA": 11.22, "PBE0": 12.76, "ωB97M-V": 12.95, "Hartree–Fock": 15.36, "MP2": 12.52, "CCSD(T)": 13.25, "ZBL": 22.77, "Kr–C": 16.53, "Molière": 20.75}, {"distance_Å": 1.6, "r²SCAN": 7.577, "LDA": 6.615, "PBE0": 7.996, "ωB97M-V": 8.19, "Hartree–Fock": 10.45, "MP2": 7.789, "CCSD(T)": 8.416, "ZBL": 16.49, "Kr–C": 11.3, "Molière": 13.86}, {"distance_Å": 1.8, "r²SCAN": 2.122, "LDA": 1.346, "PBE0": 2.485, "ωB97M-V": 2.734, "Hartree–Fock": 4.759, "MP2": 2.388, "CCSD(T)": 2.813, "ZBL": 8.96, "Kr–C": 5.349, "Molière": 6.257}, {"distance_Å": 2.0, "r²SCAN": -0.401, "LDA": -1.08, "PBE0": -0.101, "ωB97M-V": 0.213, "Hartree–Fock": 1.859, "MP2": -0.074, "CCSD(T)": 0.147, "ZBL": 5.062, "Kr–C": 2.567, "Molière": 2.86}, {"distance_Å": 2.2, "r²SCAN": -1.857, "LDA": -2.599, "PBE0": -1.687, "ωB97M-V": -1.358, "Hartree–Fock": -0.329, "MP2": -1.288, "CCSD(T)": -1.464, "ZBL": 2.952, "Kr–C": 1.245, "Molière": 1.321}], "closest_approach": {"about": "The turning point of a head-on collision with that energy in the centre-of-mass frame, by interpolating each method's energies.", "values": [{"energy_eV": 1, "distance_Å": {"r²SCAN": 1.873, "LDA": 1.821, "PBE0": 1.901, "ωB97M-V": 1.926, "Hartree–Fock": 2.058, "MP2": 1.894, "CCSD(T)": 1.923, "ZBL": 2.629, "Kr–C": 2.261, "Molière": 2.273}, "formulas'_errors_in_%_of_r²SCAN's_distance": {"ZBL": 40.3, "Kr–C": 20.7, "Molière": 21.3}, "of_the_methods_but_Hartree–Fock": {"spread_in_%_of_r²SCAN's_distance": 5.6, "against_ZBL": "all stop the atoms closer together"}}, {"energy_eV": 3, "distance_Å": {"r²SCAN": 1.755, "LDA": 1.719, "PBE0": 1.773, "ωB97M-V": 1.786, "Hartree–Fock": 1.916, "MP2": 1.767, "CCSD(T)": 1.79, "ZBL": 2.194, "Kr–C": 1.957, "Molière": 1.988}, "formulas'_errors_in_%_of_r²SCAN's_distance": {"ZBL": 25.0, "Kr–C": 11.5, "Molière": 13.3}, "of_the_methods_but_Hartree–Fock": {"spread_in_%_of_r²SCAN's_distance": 4.1, "against_ZBL": "all stop the atoms closer together"}}, {"energy_eV": 10, "distance_Å": {"r²SCAN": 1.544, "LDA": 1.523, "PBE0": 1.553, "ωB97M-V": 1.557, "Hartree–Fock": 1.611, "MP2": 1.548, "CCSD(T)": 1.563, "ZBL": 1.763, "Kr–C": 1.632, "Molière": 1.682}, "formulas'_errors_in_%_of_r²SCAN's_distance": {"ZBL": 14.2, "Kr–C": 5.7, "Molière": 8.9}, "of_the_methods_but_Hartree–Fock": {"spread_in_%_of_r²SCAN's_distance": 2.6, "against_ZBL": "all stop the atoms closer together"}}, {"energy_eV": 30, "distance_Å": {"r²SCAN": 1.303, "LDA": 1.292, "PBE0": 1.307, "ωB97M-V": 1.309, "Hartree–Fock": 1.331, "MP2": 1.305, "CCSD(T)": 1.312, "ZBL": 1.418, "Kr–C": 1.346, "Molière": 1.409}, "formulas'_errors_in_%_of_r²SCAN's_distance": {"ZBL": 8.8, "Kr–C": 3.3, "Molière": 8.2}, "of_the_methods_but_Hartree–Fock": {"spread_in_%_of_r²SCAN's_distance": 1.5, "against_ZBL": "all stop the atoms closer together"}}, {"energy_eV": 100, "distance_Å": {"r²SCAN": 1.034, "LDA": 1.029, "PBE0": 1.036, "ωB97M-V": 1.037, "Hartree–Fock": 1.046, "MP2": 1.036, "CCSD(T)": 1.038, "ZBL": 1.088, "Kr–C": 1.05, "Molière": 1.122}, "formulas'_errors_in_%_of_r²SCAN's_distance": {"ZBL": 5.2, "Kr–C": 1.5, "Molière": 8.5}, "of_the_methods_but_Hartree–Fock": {"spread_in_%_of_r²SCAN's_distance": 0.9, "against_ZBL": "all stop the atoms closer together"}}, {"energy_eV": 300, "distance_Å": {"r²SCAN": 0.786, "LDA": 0.784, "PBE0": 0.786, "ωB97M-V": 0.787, "Hartree–Fock": 0.788, "MP2": 0.787, "CCSD(T)": 0.787, "ZBL": 0.828, "Kr–C": 0.803, "Molière": 0.872}, "formulas'_errors_in_%_of_r²SCAN's_distance": {"ZBL": 5.3, "Kr–C": 2.2, "Molière": 10.9}, "of_the_methods_but_Hartree–Fock": {"spread_in_%_of_r²SCAN's_distance": 0.5, "against_ZBL": "all stop the atoms closer together"}}, {"energy_eV": 1000, "distance_Å": {"r²SCAN": 0.556, "LDA": 0.555, "PBE0": 0.556, "ωB97M-V": 0.556, "Hartree–Fock": 0.556, "MP2": 0.556, "CCSD(T)": 0.556, "ZBL": 0.584, "Kr–C": 0.57, "Molière": 0.618}, "formulas'_errors_in_%_of_r²SCAN's_distance": {"ZBL": 5.1, "Kr–C": 2.5, "Molière": 11.2}, "of_the_methods_but_Hartree–Fock": {"spread_in_%_of_r²SCAN's_distance": 0.2, "against_ZBL": "all stop the atoms closer together"}}, {"energy_eV": 3000, "distance_Å": {"r²SCAN": 0.3873, "LDA": 0.3869, "PBE0": 0.3872, "ωB97M-V": 0.3874, "Hartree–Fock": 0.3873, "ZBL": 0.4041, "Kr–C": 0.3954, "Molière": 0.4165}, "formulas'_errors_in_%_of_r²SCAN's_distance": {"ZBL": 4.3, "Kr–C": 2.1, "Molière": 7.6}, "of_the_methods_but_Hartree–Fock": {"spread_in_%_of_r²SCAN's_distance": 0.1, "against_ZBL": "all stop the atoms closer together"}}]}, "momentum_transfer_cross_section": {"about": "The classical scattering integral of 1 − cos θ over the impact area, at that energy in the centre-of-mass frame, by our own quadrature. A calculated curve counts only where it's positive, so the pair's attraction is left out. The nuclear stopping is the energy that the moving atom loses to one at rest, integrated over the impact area, and so is that area times half its loss in a head-on collision. It's for the elements' mean masses, and leaves out electronic stopping.", "values": [{"energy_eV": 100, "area_Å²": {"r²SCAN": 3.91, "LDA": 3.87, "PBE0": 3.92, "ωB97M-V": 3.93, "Hartree–Fock": 4.0, "MP2": 3.92, "CCSD(T)": 3.94, "ZBL": 4.37, "Kr–C": 4.04, "Molière": 4.55}, "formulas'_errors_in_%_of_r²SCAN's_area": {"ZBL": 11.7, "Kr–C": 3.3, "Molière": 16.3}, "nuclear_stopping": {"Si on Lu": {"energy_in_the_laboratory_eV": 116, "eV_Å²": {"r²SCAN": 108.0, "ZBL": 121.0}}, "Lu on Si": {"energy_in_the_laboratory_eV": 723, "eV_Å²": {"r²SCAN": 674.0, "ZBL": 753.0}}}}, {"energy_eV": 300, "area_Å²": {"r²SCAN": 2.38, "LDA": 2.36, "PBE0": 2.38, "ωB97M-V": 2.39, "Hartree–Fock": 2.4, "MP2": 2.38, "CCSD(T)": 2.39, "ZBL": 2.6, "Kr–C": 2.44, "Molière": 2.85}, "formulas'_errors_in_%_of_r²SCAN's_area": {"ZBL": 9.3, "Kr–C": 2.7, "Molière": 19.8}, "nuclear_stopping": {"Si on Lu": {"energy_in_the_laboratory_eV": 348, "eV_Å²": {"r²SCAN": 197.0, "ZBL": 216.0}}, "Lu on Si": {"energy_in_the_laboratory_eV": 2169, "eV_Å²": {"r²SCAN": 1230.0, "ZBL": 1340.0}}}}, {"energy_eV": 1000, "area_Å²": {"r²SCAN": 1.22, "LDA": 1.21, "PBE0": 1.22, "ωB97M-V": 1.22, "Hartree–Fock": 1.22, "MP2": 1.22, "CCSD(T)": 1.22, "ZBL": 1.35, "Kr–C": 1.28, "Molière": 1.52}, "formulas'_errors_in_%_of_r²SCAN's_area": {"ZBL": 10.9, "Kr–C": 5.1, "Molière": 24.8}, "nuclear_stopping": {"Si on Lu": {"energy_in_the_laboratory_eV": 1161, "eV_Å²": {"r²SCAN": 337.0, "ZBL": 374.0}}, "Lu on Si": {"energy_in_the_laboratory_eV": 7230, "eV_Å²": {"r²SCAN": 2100.0, "ZBL": 2330.0}}}}, {"energy_eV": 3000, "area_Å²": {"r²SCAN": 0.619, "LDA": 0.618, "PBE0": 0.619, "ωB97M-V": 0.619, "Hartree–Fock": 0.619, "ZBL": 0.676, "Kr–C": 0.646, "Molière": 0.742}, "formulas'_errors_in_%_of_r²SCAN's_area": {"ZBL": 9.2, "Kr–C": 4.3, "Molière": 19.9}, "nuclear_stopping": {"Si on Lu": {"energy_in_the_laboratory_eV": 3482, "eV_Å²": {"r²SCAN": 514.0, "ZBL": 561.0}}, "Lu on Si": {"energy_in_the_laboratory_eV": 21690, "eV_Å²": {"r²SCAN": 3200.0, "ZBL": 3490.0}}}}]}, "electronic_states": {"about": "In r²SCAN. The screening is the energy as a share of the bare nuclei's repulsion. The spin is the excess of electrons with one spin over those with the other, or 2S. Where S² is well over S(S + 1), the determinant mixes several spin states, and its spin needn't be the true ground state's. Other methods' spins are given where their lowest configuration's differs. A dipole is positive if the second atom's end is. The next configuration's energy is over the lowest's, and is given only where one that was run lies within 1 eV. It has to differ in its numbers of σ, π, δ or φ electrons, or of doubly filled orbitals.", "values": [{"distance_Å": 0.25, "screening": 0.164, "electrons": "32 σ, 33 π, 16 δ, 4 φ", "spin": 1, "S²": 0.77, "highest_filled_level_eV": -3.73, "dipole_D": 0.75, "next_configuration_eV": 0.85, "starts_tried": 10}, {"distance_Å": 0.3, "screening": 0.124, "electrons": "32 σ, 33 π, 16 δ, 4 φ", "spin": 1, "S²": 0.77, "highest_filled_level_eV": -4.16, "dipole_D": -0.89, "spin_in_other_methods": {"Hartree–Fock": 3}, "next_configuration_eV": 0.22, "starts_tried": 11}, {"distance_Å": 0.35, "screening": 0.0966, "electrons": "31 σ, 34 π, 16 δ, 4 φ", "spin": 3, "S²": 3.76, "highest_filled_level_eV": -4.31, "dipole_D": 1.81, "next_configuration_eV": 0.53, "starts_tried": 12}, {"distance_Å": 0.4, "screening": 0.0766, "electrons": "31 σ, 34 π, 16 δ, 4 φ", "spin": 3, "S²": 3.76, "highest_filled_level_eV": -4.52, "dipole_D": 1.27, "starts_tried": 12}, {"distance_Å": 0.45, "screening": 0.0615, "electrons": "31 σ, 34 π, 16 δ, 4 φ", "spin": 3, "S²": 3.76, "highest_filled_level_eV": -4.19, "dipole_D": 0.1, "starts_tried": 13}, {"distance_Å": 0.5, "screening": 0.0495, "electrons": "31 σ, 34 π, 16 δ, 4 φ", "spin": 3, "S²": 3.76, "highest_filled_level_eV": -3.86, "dipole_D": -0.45, "starts_tried": 16}, {"distance_Å": 0.6, "screening": 0.0323, "electrons": "31 σ, 34 π, 16 δ, 4 φ", "spin": 3, "S²": 3.76, "highest_filled_level_eV": -4.16, "dipole_D": 3.42, "spin_in_other_methods": {"LDA": 1, "ωB97M-V": 1, "CCSD(T)": 1}, "next_configuration_eV": 0.33, "starts_tried": 20}, {"distance_Å": 0.7, "screening": 0.0221, "electrons": "32 σ, 34 π, 15 δ, 4 φ", "spin": 3, "S²": 3.77, "highest_filled_level_eV": -4.77, "dipole_D": 3.6, "spin_in_other_methods": {"LDA": 1}, "next_configuration_eV": 0.7, "starts_tried": 20}, {"distance_Å": 0.8, "screening": 0.0157, "electrons": "32 σ, 34 π, 15 δ, 4 φ", "spin": 3, "S²": 3.77, "highest_filled_level_eV": -3.47, "dipole_D": 3.47, "spin_in_other_methods": {"Hartree–Fock": 5}, "next_configuration_eV": 0.27, "starts_tried": 25}, {"distance_Å": 0.9, "screening": 0.0114, "electrons": "32 σ, 35 π, 14 δ, 4 φ", "spin": 3, "S²": 3.78, "highest_filled_level_eV": -3.46, "dipole_D": 3.75, "spin_in_other_methods": {"Hartree–Fock": 5}, "next_configuration_eV": 0.17, "starts_tried": 21}, {"distance_Å": 1.0, "screening": 0.00813, "electrons": "32 σ, 36 π, 13 δ, 4 φ", "spin": 1, "S²": 0.76, "highest_filled_level_eV": -3.37, "dipole_D": 3.94, "next_configuration_eV": 0.61, "starts_tried": 16}, {"distance_Å": 1.1, "screening": 0.00573, "electrons": "33 σ, 36 π, 12 δ, 4 φ", "spin": 1, "S²": 0.77, "highest_filled_level_eV": -3.72, "dipole_D": 1.82, "next_configuration_eV": 0.15, "starts_tried": 18}, {"distance_Å": 1.2, "screening": 0.00399, "electrons": "33 σ, 36 π, 12 δ, 4 φ", "spin": 1, "S²": 0.76, "highest_filled_level_eV": -3.77, "dipole_D": 1.89, "next_configuration_eV": 0.7, "starts_tried": 14}, {"distance_Å": 1.3, "screening": 0.00276, "electrons": "33 σ, 36 π, 12 δ, 4 φ", "spin": 1, "S²": 0.76, "highest_filled_level_eV": -3.84, "dipole_D": 1.91, "starts_tried": 14}, {"distance_Å": 1.4, "screening": 0.0019, "electrons": "33 σ, 36 π, 12 δ, 4 φ", "spin": 1, "S²": 0.76, "highest_filled_level_eV": -3.92, "dipole_D": 1.88, "starts_tried": 14}, {"distance_Å": 1.5, "screening": 0.00129, "electrons": "33 σ, 36 π, 12 δ, 4 φ", "spin": 1, "S²": 0.76, "highest_filled_level_eV": -4.0, "dipole_D": 1.85, "starts_tried": 14}, {"distance_Å": 1.6, "screening": 0.000847, "electrons": "33 σ, 36 π, 12 δ, 4 φ", "spin": 1, "S²": 0.76, "highest_filled_level_eV": -4.1, "dipole_D": 1.96, "starts_tried": 14}, {"distance_Å": 1.8, "screening": 0.000267, "electrons": "33 σ, 36 π, 12 δ, 4 φ", "spin": 1, "S²": 0.77, "highest_filled_level_eV": -4.36, "dipole_D": 2.98, "next_configuration_eV": 0.93, "starts_tried": 15}, {"distance_Å": 2.0, "screening": -5.61e-05, "electrons": "33 σ, 36 π, 12 δ, 4 φ", "spin": 1, "S²": 0.78, "highest_filled_level_eV": -4.03, "dipole_D": 4.35, "next_configuration_eV": 0.14, "starts_tried": 21}, {"distance_Å": 2.2, "screening": -0.000285, "electrons": "34 σ, 35 π, 12 δ, 4 φ", "spin": 1, "S²": 0.96, "highest_filled_level_eV": -4.16, "dipole_D": 3.6, "spin_in_other_methods": {"Hartree–Fock": 3, "MP2": 3}, "next_configuration_eV": 0.34, "starts_tried": 18}]}, "convergence_with_the_basis": [{"distance_Å": 0.4, "r²SCAN_eV": {"double_zeta": 2779.7, "triple_zeta": 2742.0, "quadruple_zeta": 2738.1}, "triple_over_quadruple_in_%": 0.1}, {"distance_Å": 0.8, "r²SCAN_eV": {"double_zeta": 285.1, "triple_zeta": 281.1, "quadruple_zeta": 280.5}, "triple_over_quadruple_in_%": 0.2}, {"distance_Å": 1.3, "r²SCAN_eV": {"double_zeta": 30.55, "triple_zeta": 30.41, "quadruple_zeta": 30.3}, "triple_over_quadruple_in_%": 0.4}, {"distance_Å": 1.8, "r²SCAN_eV": {"double_zeta": 2.167, "triple_zeta": 2.122, "quadruple_zeta": 2.117}, "triple_over_quadruple_in_%": 0.2}], "against_VASP": {"about": "How close VASP's PAW files can come. These are other runs than those above: r²SCAN without spin and with Fermi smearing of 0.3 eV, for the pair and its atoms, so that both codes treat spin and occupations alike. The values are free energies. VASP had its PBE-made files, a cubic box of 11 Å and the stated cutoff. Its error is against PySCF with all electrons, and includes those of its frozen cores, its overlapping spheres, its cutoff and its box, and that of PySCF's basis. The box's reached 3.5% in tests with Cs, at 3 eV. VASP's error is given as a percentage only where the all-electron repulsion is over 3 eV. A null is a run that didn't converge or finish, as VASP's may not where its spheres overlap far.", "values": [{"distance_Å": 0.9, "all_electrons_eV": 180.9, "VASP_eV": {"Si and Lu_3 at 400 eV": 63.54, "Si and Lu at 400 eV": 94.98, "Si_sv_GW and Lu at 900 eV": 405.4}, "error_in_%": {"Si and Lu_3 at 400 eV": -64.9, "Si and Lu at 400 eV": -47.5, "Si_sv_GW and Lu at 900 eV": 124.1}}, {"distance_Å": 1.0, "all_electrons_eV": 116.2, "VASP_eV": {"Si and Lu_3 at 400 eV": 46.7, "Si and Lu at 400 eV": 63.92, "Si_sv_GW and Lu at 900 eV": 244.9}, "error_in_%": {"Si and Lu_3 at 400 eV": -59.8, "Si and Lu at 400 eV": -45.0, "Si_sv_GW and Lu at 900 eV": 110.6}}, {"distance_Å": 1.1, "all_electrons_eV": 74.38, "VASP_eV": {"Si and Lu_3 at 400 eV": 35.53, "Si and Lu at 400 eV": 45.75, "Si_sv_GW and Lu at 900 eV": 142.2}, "error_in_%": {"Si and Lu_3 at 400 eV": -52.2, "Si and Lu at 400 eV": -38.5, "Si_sv_GW and Lu at 900 eV": 91.2}}, {"distance_Å": 1.2, "all_electrons_eV": 47.55, "VASP_eV": {"Si and Lu_3 at 400 eV": 27.32, "Si and Lu at 400 eV": 33.6, "Si_sv_GW and Lu at 900 eV": 79.77}, "error_in_%": {"Si and Lu_3 at 400 eV": -42.5, "Si and Lu at 400 eV": -29.3, "Si_sv_GW and Lu at 900 eV": 67.7}}, {"distance_Å": 1.3, "all_electrons_eV": 30.45, "VASP_eV": {"Si and Lu_3 at 400 eV": 20.79, "Si and Lu at 400 eV": 24.56, "Si_sv_GW and Lu at 900 eV": 44.35}, "error_in_%": {"Si and Lu_3 at 400 eV": -31.7, "Si and Lu at 400 eV": -19.3, "Si_sv_GW and Lu at 900 eV": 45.7}}, {"distance_Å": 1.4, "all_electrons_eV": 19.49, "VASP_eV": {"Si and Lu_3 at 400 eV": 15.38, "Si and Lu at 400 eV": 17.51, "Si_sv_GW and Lu at 900 eV": 25.1}, "error_in_%": {"Si and Lu_3 at 400 eV": -21.1, "Si and Lu at 400 eV": -10.1, "Si_sv_GW and Lu at 900 eV": 28.8}}, {"distance_Å": 1.5, "all_electrons_eV": 12.37, "VASP_eV": {"Si and Lu_3 at 400 eV": 10.89, "Si and Lu at 400 eV": 12.0, "Si_sv_GW and Lu at 900 eV": 14.58}, "error_in_%": {"Si and Lu_3 at 400 eV": -11.9, "Si and Lu at 400 eV": -3.0, "Si_sv_GW and Lu at 900 eV": 17.9}}, {"distance_Å": 1.6, "all_electrons_eV": 7.633, "VASP_eV": {"Si and Lu_3 at 400 eV": 7.248, "Si and Lu at 400 eV": 7.76, "Si_sv_GW and Lu at 900 eV": 8.538}, "error_in_%": {"Si and Lu_3 at 400 eV": -5.0, "Si and Lu at 400 eV": 1.7, "Si_sv_GW and Lu at 900 eV": 11.8}}, {"distance_Å": 1.8, "all_electrons_eV": 2.14, "VASP_eV": {"Si and Lu_3 at 400 eV": 2.219, "Si and Lu at 400 eV": 2.271, "Si_sv_GW and Lu at 900 eV": 2.344}}, {"distance_Å": 2.0, "all_electrons_eV": -0.64, "VASP_eV": {"Si and Lu_3 at 400 eV": -0.59, "Si and Lu at 400 eV": -0.574, "Si_sv_GW and Lu at 900 eV": -0.558}}, {"distance_Å": 2.2, "all_electrons_eV": -2.053, "VASP_eV": {"Si and Lu_3 at 400 eV": -2.041, "Si and Lu at 400 eV": -2.006, "Si_sv_GW and Lu at 900 eV": -2.002}}]}, "run_times": ["a free atom's levels in PySCF, in r²SCAN and then Hartree–Fock, to choose its frozen core, 2 runs (1 atoms): 2 to 18 s each on 16 vCPUs (AMD EPYC).", "all-electron runs of a free atom in PySCF: a search of its configurations in r²SCAN, and then LDA, PBE0, ωB97M-V, Hartree–Fock, MP2 and CCSD(T), 2 runs (1 atoms): 9 to 193 s each on 16 vCPUs (AMD EPYC).", "all-electron runs of the pair at each distance in PySCF: a search of its configurations in r²SCAN, and then LDA, PBE0, ωB97M-V, Hartree–Fock, MP2 and CCSD(T) (2 atoms): 4,765 s on 32 vCPUs (AMD EPYC).", "a search of the pair's configurations, in all-electron Hartree–Fock in PySCF (2 atoms): 2,502 s on 16 vCPUs (AMD EPYC).", "all-electron runs of a free atom in PySCF, from each high-spin filling of its s and d orbitals: r²SCAN, LDA, PBE0, ωB97M-V, Hartree–Fock, MP2 and CCSD(T) (1 atoms): 280 s on 16 vCPUs (AMD EPYC).", "all-electron r²SCAN single points without spin in PySCF, of the pair and its atoms (2 atoms): 248 s on 16 vCPUs (AMD EPYC)."]}